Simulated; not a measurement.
{"what": "the N 1s and C 1s XPS lines at a defect", "defect": "a dangling bond on Si, backed by three C", "passivant": "N in place of the Si", "place": "0.8 Å into the 4H-SiC from interface 1, the Si face, (0001), of 4H-SiC under SiO₂", "stack": "SiO₂ on the polar faces of 4H-SiC", "series": ["XPS lines: one dangling bond's passivants (at H183, a dangling bond on Si, backed by three C) in a stack of SiO₂ on the polar faces of 4H-SiC, by the passivant"], "model": "The clean cell has 282 atoms and is 11.1 × 11.1 Å in the plane. It repeats 15 Å of 4H-SiC and 11 Å of amorphous SiO₂, with no vacuum. In the plane the 4H-SiC has r²SCAN's lattice constant (a = 3.078 Å). The film is one small, fully bonded network of about 2.2 g/cm³, which stands in for the glass. Interface 1 has 11 Si–O bonds to the film, with one C adatom on three Si. Interface 2 has eight C–Si and three C–O bonds to the film. The cell is one of 48 networks that were annealed by switching bonds under a model of springs, with eight H atoms on chosen sorts of site. The learned potential PET-MAD relaxed the lowest, and r²SCAN chose among eight for a low energy, a clean gap, a small field in the channel and a usual density. The cell was aged until 47 anneals and pushes with PET-MAD proposed nothing that r²SCAN put 0.01 eV lower. r²SCAN then relaxed its atoms and its period. A real interface has many local structures, and this is only one.", "method": "XPS binding energies by ΔSCF in VASP 6.6.1, with plane waves to 420 eV and PAW potentials, in the screened hybrid HSE06, the meta-GGA r²SCAN and the GGA PBEsol, each self-consistent. A binding energy is the total energy with one core electron taken from one atom, less the ground state's, with the atoms held. The valence electrons relax about the hole. The hole is spherical and has no spin, and the other core electrons are frozen, so there are no multiplets, spin–orbit splittings, satellites or widths. The structures were relaxed beforehand in our DFT code's HSE06. The runs have the one k-point (¼, ¼, ¼). The electron leaves the cell, and the hole's periodic images are removed by this study's own solution of Komsa and Pasquarello's model, with the layers' calculated optical permittivities. That leaves a lone hole at its nearest interface, with the thick layer on each side going on for ever, and with any layer of under 8.5 Å between them as it is. No layer has free carriers. The defect has the lowest form that a search found near its site, from starts that were built by rule or proposed by learned potentials. It's named as it was built, and its bonds show what it became. Only a few of the added and near atoms have a hole. Most near ones were picked for a bond to an added atom or for the largest change of their potential in our DFT code, so they aren't typical. Each charge has the spin that a search for lower electronic states found in our DFT code, and keeps it with the hole. Of the charges that stayed at the defect, those given are up to three that HSE06 has lowest as the Fermi level crosses the gap of 4H-SiC, with the one at its top, and the neutral one of a bare O vacancy. None under −4 was tried, and those over +4 only for some impurities and added protons. The defect's own images are removed by that model too, with static permittivities, and its cell is lined up with the clean stack at the far atoms. The PAW files are C, H, N, O and Si_GW. VASP's warning from BRMIX comes once, as a charged cell's run starts from neutral atoms' densities, and is harmless there. Where mixing didn't settle, a run went on by direct minimisation, and any error from FEXCP is that first try's.", "known_errors": "Against measurements, this study's HSE06 values (r²SCAN's at metals) were off on average by 0.32 eV (28.4%) in 55 shifts of atoms at interfaces or defects (with the right sign in 50 of the 51 of 0.3 eV or more), 0.33 eV (12.1%) in 16 shifts between layers (with the right sign in 16 of the 16 of 0.3 eV or more) and 0.42 eV (42% of a typical shift of 1 eV) in 38 lines counted from another element's or from a metal's Fermi level. Our marks are 25% with nine right signs in ten for each of the first two groups, and 0.5 eV for the third. By those, the first misses. Without GeO₂'s values, whose miss led us to change Ge's PAW file, the first group was 0.29 eV (26.6%) off, and the first misses. 49 more measured values have no calculated one. A measured peak's assignment to a bonding is itself often inferred, and some were measured on another shell, as Ga's and Ge's 3d. As a test of the frozen core, HSE06's shifts between gas molecules were set against all-electron ΔSCF in PySCF: N 1s was, on average over 5 shifts, 0.07 eV (2%) off; C 1s was, on average over 6 shifts, 0.09 eV (2%) off, mostly too large. In r²SCAN, a cell of twice the area moved six shifts in three clean stacks by up to 0.04 eV (4% of a shift of 1 eV), and a 4 × 4 mesh of k-points by up to 0.01. A shift between two layers includes this model's interface dipole. Its error can only be judged from the band offsets, which have the functional's own error too. In our DFT code's HSE06 its barrier for holes from 4H-SiC into amorphous SiO₂, at its (0001) face, is 0.64 eV (23%) under the median of 4 laboratories' measurements, which span 1.1 eV. Over this study's defects the size checks average 0.02, 0.03 and 0.07 eV at charges 0, ±1 and ±2 (about 9, 3 and 6% of the initial-state changes), though far-reaching forms have none. At ±3 and ±4, where few have one, the correction for the defect's images averages 0.4 eV (25%). No higher charge has one, so those are the least sure. ", "notes": ["An unpaired electron splits the lines of the atoms that it lies on, and the values are of the mean.", "No value is given where it wasn't run, as r²SCAN's hole had drawn electrons into an empty level. That is so in HSE06 for N283 in charge +1.", "No value is given where the hole pulls an empty level under the filled ones, and draws electrons into it, which sudden photoemission need not do. That is so in r²SCAN and PBEsol for N283 in charge +1, C153 in charge +1 and C156 in charge +1."], "conventions": "A shift is positive where the binding energy is higher, and counts from a layer's mean line in the clean stack: C 1s from that of the 4H-SiC. A mean line is that of the layer's regular inner atoms, with their mean initial state and the mean screening of up to three of them. A shift's initial-state part is that of the core's Kohn–Sham level in the ground state, and its final-state part is the rest, which comes from how the hole is screened. Each binding energy is calculated as a difference from the same line in a gas, and put on an absolute scale by the measured N 1s at 405.56 eV in NH₃ (as given in Huang, J. Chem. Theory Comput., 20, 7990, 2024) and C 1s at 290.91 eV in CH₄ (as given in Huang, J. Chem. Theory Comput., 20, 7990, 2024). A shift uses no measured value. The valence edge of 4H-SiC is its bulk's, at the layer's middle in the clean stack, in each functional's own bands, and a crystal's includes spin–orbit coupling. Its distance from this cell's last filled level is our DFT code's, with r²SCAN's for PBEsol. A measurement from the Fermi level is higher by that level's height over the edge. An IAO charge is an atom's charge in our DFT code's intrinsic atomic orbitals, in HSE06, without the hole. Atoms keep their numbers in the clean stack. A depth counts from the plane that divides two layers, which an interface's own atoms can lie on either side of. Interface 1 is the Si face, (0001), of 4H-SiC under SiO₂. Interface 2 is the C face, (000-1), of 4H-SiC under SiO₂. Added atoms follow the last. A change is an atom's binding energy with the defect, less its own in the clean stack. Places in Å count from the defect's centre, with z across the layers.", "mean_lines_of_the_clean_stack": [{"line": "C 1s", "layer": "4H-SiC", "inner_atoms": 60, "of_which_a_hole_counts_in_the_mean": 1, "shift_eV": "the zero", "C 1s binding energy from the valence edge of 4H-SiC, eV": {"HSE06": 281.51, "r²SCAN": 281.81, "PBEsol": 282.26}, "standard_deviation_of_their_initial_state_shifts_in_PBEsol_eV": 0.1, "slope_of_the_layer's_initial_state_shifts_along_z_in_PBEsol_eV_per_nm": -0.16, "part of the line that is screening by the other layers, in the continuum model, eV": 0.04}], "the_same_atoms_in_the_clean_stack": [{"atom": "C153", "place": "1.4 Å into the 4H-SiC from interface 1", "bonds_angstrom": {"Si179": 1.85, "Si171": 1.886, "Si138": 1.899, "Si178": 1.925}, "iao_charge": -1.05, "C 1s shift, eV": {"HSE06": 0.09, "r²SCAN": 0.09, "PBEsol": 0.08}, "parts_of_PBEsol's_shift_eV": {"initial_state": 0.0, "final_state": 0.08}}, {"atom": "C156", "place": "1.4 Å into the 4H-SiC from interface 1", "bonds_angstrom": {"Si172": 1.87, "Si141": 1.873, "Si174": 1.881, "Si171": 1.883}, "iao_charge": -1.09, "C 1s shift, eV": {"HSE06": -0.05, "r²SCAN": -0.04, "PBEsol": -0.05}, "parts_of_PBEsol's_shift_eV": {"initial_state": -0.21, "final_state": 0.16}}], "with_the_defect": [{"charge": "+1", "net_spin_moment_mu_B": 1, "hirshfeld_spins_in_dft's_HSE06": {"N283": 0.45}, "Fermi levels at which our DFT code's HSE06 has it lowest of the charges that stayed at the defect, in eV over the valence edge of 4H-SiC where that layer comes nearest, in a gap of 3.13 eV": [0.0, 0.84], "place": "1.2 Å into the 4H-SiC from interface 1", "new_bonds_angstrom": {"C153–N283": 1.55, "C155–N283": 1.53, "C156–N283": 1.53}, "atoms_with_a_hole": [{"atom": "N283", "which": "added", "place": "1.2 Å into the 4H-SiC from interface 1", "bonds_angstrom": {"C156": 1.528, "C155": 1.532, "C153": 1.545}, "bond_angles_degrees": [118, 119, 119], "iao_charge": 0.0}, {"atom": "C153", "which": "bonded to the added N", "place": "1.3 Å into the 4H-SiC from interface 1", "bonds_angstrom": {"N283": 1.545, "Si179": 1.922, "Si138": 1.994, "Si178": 2.082}, "iao_charge": -0.61, "C 1s shift, eV": {"HSE06": 2.42}, "change_eV": {"HSE06": 2.33}}, {"atom": "C156", "which": "bonded to the added N", "place": "1.4 Å into the 4H-SiC from interface 1", "bonds_angstrom": {"N283": 1.528, "Si141": 1.954, "Si174": 1.972, "Si172": 1.976}, "iao_charge": -0.65, "C 1s shift, eV": {"HSE06": 2.21}, "change_eV": {"HSE06": 2.26}}], "near_atoms_angstrom": {"N283": [0.0, 0.0, 0.0], "C156": [0.36, 1.47, -0.19], "C155": [1.11, -1.04, -0.17], "C153": [-1.47, -0.43, -0.17], "Si140": [1.28, -1.2, -2.11], "Si141": [0.43, 1.71, -2.13], "Si138": [-1.69, -0.49, -2.15], "Si168": [0.7, -2.81, 0.53], "Si179": [-2.87, 0.78, 0.36], "Si174": [2.08, 2.1, 0.53], "Si172": [-0.86, 2.91, 0.39], "Si173": [3.05, -0.7, 0.42], "C123": [-0.42, -1.73, -2.71], "Si178": [-2.31, -2.26, 0.37], "C128": [1.74, 0.51, -2.71], "C124": [-1.27, 1.24, -2.74], "O226": [0.42, -2.55, 2.12]}, "PBEsol's initial-state changes of the near atoms' lines, with no hole, eV": {"C156 1s": 2.34, "C155 1s": 2.2, "C153 1s": 2.43, "Si140 2p": 0.5, "Si141 2p": 0.59, "Si138 2p": 0.6, "Si168 2p": 0.53, "Si179 2p": 0.65, "Si174 2p": 0.63, "Si172 2p": 0.69, "Si173 2p": 0.67, "C123 1s": 0.45, "Si178 2p": 0.78, "C128 1s": 0.46, "C124 1s": 0.46, "O226 1s": 0.39}}, {"charge": "0", "net_spin_moment_mu_B": 0, "Fermi levels at which our DFT code's HSE06 has it lowest of the charges that stayed at the defect, in eV over the valence edge of 4H-SiC where that layer comes nearest, in a gap of 3.13 eV": [0.85, 3.13], "place": "1.1 Å into the 4H-SiC from interface 1", "new_bonds_angstrom": {"C153–N283": 1.58, "C155–N283": 1.57, "C156–N283": 1.57}, "atoms_with_a_hole": [{"atom": "N283", "which": "added", "place": "1.1 Å into the 4H-SiC from interface 1", "bonds_angstrom": {"C156": 1.574, "C155": 1.574, "C153": 1.583}, "bond_angles_degrees": [116, 116, 117], "iao_charge": -0.27, "N 1s binding energy from the valence edge of 4H-SiC, eV": {"HSE06": 397.57, "r²SCAN": 397.91, "PBEsol": 398.28}}, {"atom": "C153", "which": "bonded to the added N", "place": "1.3 Å into the 4H-SiC from interface 1", "bonds_angstrom": {"N283": 1.583, "Si179": 1.9, "Si138": 1.937, "Si178": 2.045}, "iao_charge": -0.62, "C 1s shift, eV": {"HSE06": 1.51, "r²SCAN": 1.48, "PBEsol": 1.43}, "parts_of_PBEsol's_shift_eV": {"initial_state": 1.52, "final_state": -0.09}, "change_eV": {"HSE06": 1.42, "r²SCAN": 1.39, "PBEsol": 1.35}, "parts_of_PBEsol's_change_eV": {"initial_state": 1.52, "final_state": -0.17}}, {"atom": "C156", "which": "bonded to the added N", "place": "1.4 Å into the 4H-SiC from interface 1", "bonds_angstrom": {"N283": 1.574, "Si141": 1.903, "Si174": 1.938, "Si172": 1.943}, "iao_charge": -0.67, "C 1s shift, eV": {"HSE06": 1.29, "r²SCAN": 1.27, "PBEsol": 1.23}, "parts_of_PBEsol's_shift_eV": {"initial_state": 1.19, "final_state": 0.04}, "change_eV": {"HSE06": 1.34, "r²SCAN": 1.32, "PBEsol": 1.28}, "parts_of_PBEsol's_change_eV": {"initial_state": 1.4, "final_state": -0.12}}], "near_atoms_angstrom": {"N283": [0.0, 0.0, 0.0], "C155": [1.13, -1.05, -0.29], "C156": [0.37, 1.5, -0.32], "C153": [-1.49, -0.44, -0.29], "Si140": [1.28, -1.2, -2.19], "Si141": [0.43, 1.71, -2.21], "Si138": [-1.68, -0.49, -2.22], "Si168": [0.72, -2.79, 0.41], "Si174": [2.06, 2.1, 0.41], "Si179": [-2.86, 0.76, 0.26], "Si172": [-0.83, 2.9, 0.28], "Si173": [3.02, -0.72, 0.3], "Si178": [-2.31, -2.23, 0.25], "O226": [0.43, -2.56, 2.02], "C123": [-0.42, -1.72, -2.82], "O241": [1.85, 1.91, 2.03], "C128": [1.73, 0.51, -2.82]}, "PBEsol's initial-state changes of the near atoms' lines, with no hole, eV": {"C155 1s": 1.28, "C156 1s": 1.4, "C153 1s": 1.52, "Si140 2p": -0.16, "Si141 2p": -0.08, "Si138 2p": -0.05, "Si168 2p": 0.01, "Si174 2p": 0.1, "Si179 2p": 0.15, "Si172 2p": 0.18, "Si173 2p": 0.17, "Si178 2p": 0.25, "O226 1s": -0.05, "C123 1s": -0.06, "O241 1s": -0.05, "C128 1s": -0.04}}], "agreement_of_the_functionals_on_the_changes": {"margin": 0.1, "all methods": {"on_each_atom's_sign": {"agree": 2, "disagree": 0}, "on_each_pair's_order": {"agree": 0, "disagree": 0, "too_close_to_tell": 1}}, "r²SCAN against HSE06": {"on_each_atom's_sign": {"agree": 2, "disagree": 0}, "on_each_pair's_order": {"agree": 0, "disagree": 0, "too_close_to_tell": 1}, "mean_difference": -0.025, "mean_absolute_difference_as_percent_of_the_mean_size": 1.8, "mean_absolute_difference_in_changes_between_atoms_as_percent_of_their_mean_size": null}, "PBEsol against HSE06": {"on_each_atom's_sign": {"agree": 2, "disagree": 0}, "on_each_pair's_order": {"agree": 0, "disagree": 0, "too_close_to_tell": 1}, "mean_difference": -0.065, "mean_absolute_difference_as_percent_of_the_mean_size": 4.7, "mean_absolute_difference_in_changes_between_atoms_as_percent_of_their_mean_size": null}}, "median minutes for one hole on 32 CPUs, with each functional starting from the last one's orbitals": {"PBEsol": 2.7, "r²SCAN": 4.0, "HSE06": 15.9}, "run_times": ["single points of the ground state in VASP, in PBEsol, then r²SCAN, then HSE06, 3 runs (281 to 282 atoms): 1,246 to 3,583 s each on 32 vCPUs (AMD EPYC, Intel Xeon).", "single points with a core hole in VASP, in PBEsol, then r²SCAN, then HSE06, 8 runs (281 to 282 atoms): 934 to 7,012 s each on 32 vCPUs (AMD EPYC, Intel Xeon).", "single points with a core hole in VASP, in PBEsol, then r²SCAN (281 atoms): 808 s on 32 vCPUs (AMD EPYC)."]}